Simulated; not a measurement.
{"material": "amorphous SiO₂/largely crystalline HfO₂ with an oxide layer of Hg, at 10.9×10¹⁴ cations/cm²", "family": "thinner and thicker dipole layers between amorphous silica and largely crystalline hafnia", "design": {"dopant": "Hg", "codopant": null, "share": 50, "cations": 12}, "added_cations_1e14_per_cm2": {"Hg": 10.88}, "method": "Learned potentials made this structure. NEP89 quenched the two films, and PET-MAD relaxed them, and then, with every mass set to 25 u, melted the middle of the stack at 5000 K, held it at 3200 K for 4.5 ps, cooled it to 1400 K in 9 ps and then to 100 K, and relaxed it. r²SCAN at 500 eV (PAW, Γ point, dipole correction) then relaxed it for up to 12 steps, towards 0.12 eV/Å. Atoms tagged 0 stayed where the potentials put them, and those tagged 2 moved as one body. The undoped stacks' and crystalline oxides' values were calculated beforehand in the DFT code, with the same PAW files. A threshold shift is the vacuum step of a blank, which is the same stack with a layer of HfO₂, less this stack's. The blank's layer has as many cations as this one. What HSE06 adds to the blank is taken from a blank with eight. No cell was tested for whether bonds still join the silica to the hafnia.", "check_against_measurements": "At this dose the method failed its check. With La, Al and Y, mean shifts from the blank were 0.37 V off, where predicting no shift gives 0.29, though the three came out in the measured order. From the stack with no layer, which wasn't the check's zero, they were 0.20 V off. The measured values were interpolated or scaled from other doses, and the other elements and quantities are unchecked at this one. No measured shift was compared for Hg.", "limits": "There is no silicon channel, gate metal or fixed charge, and the layer was put at the interface by hand. The potentials have no explicit long-range electrostatics. PET-MAD's energies favour large dipoles more than r²SCAN's do, so it probably exaggerates differences between layers. The slab's free faces can set its gap. The melt's height is fixed by an assumed volume for each oxide, which the added thickness mostly repeats.", "note": "This is one small glass. Its step scatters from glass to glass by 0.6 to 1.2 V, depending on the layer, so only the mean of many is a prediction. A state's shares are as the DFT code divides it among the atoms, and another division would give other shares.", "zero_of_the_shifts": "The blank only adds HfO₂ to HfO₂, which should shift nothing, yet its vacuum step lies 0.41 ± 0.05 V from that of the stack with no layer, for an unknown cause. So the zero of these shifts is unsure by about that much, and those from the blank were mostly more negative than the measured ones.", "r2SCAN": {"vacuum_step_hafnia_less_silica_eV": 0.621, "slab_gap_eV": 0.782, "highest_filled_state_shares": {"O": 0.94, "Si": 0.0, "Hf": 0.06, "Hg": 0.0}, "lowest_empty_state_shares": {"O": 0.49, "Si": 0.02, "Hf": 0.02, "Hg": 0.47}, "threshold_shift_V": -1.678, "largest_force_left_eV_per_angstrom": 0.432, "dopants": {"Hg": {"effective_coordination_number": 2.0, "oxygen_bond_angstrom": 2.061, "share_of_its_oxygens_on_Si": 0.44, "share_of_its_oxygens_on_Hf": 0.33}}, "Si_O_Si_bridges": 43, "oxygens_on_one_Si": 10, "O_O_bonds": 1}, "structure_from_the_learned_potentials": {"cell_angstrom": [10.5, 10.5, 30.0], "elements": "O Si O O Si O O O Si O O O Si Si O O Si O O Si Si Si O O O O O O O Si Si O O Si O Si Si O Si O O O O O O O Si O O Si O Si O Si O Si O O O Si O O O Si O O Si Si O O O O O O Hf O O Hf O Hf O Hf O O Hf O O O O O O Hf O O Hf Hf O O Hf O Hf O O O O O O Hf Hf Hf O Hf O Hf Hf O Hf O O O O Hf O O O Hf Hf O O Hf O O O Hf O O Hf O O O Hf O O O Hg Hg O O O Hg Hg O Hg Hg O O O Hg O O Hg Hg Hg O O Hg Hg O", "tags": "111010011110011110000000011011011100110100001000111110100110100100001011222122221211212122112121111122112111112221121122112212211222121112221221111111111111111111111111", "positions_angstrom": [[0.554, 8.675, 12.258], [9.656, 9.444, 11.97], [5.91, 6.07, 9.05], [5.727, 4.44, 7.2], [3.936, 8.426, 12.599], [9.86, 3.636, 5.8], [4.069, 10.345, 7.538], [7.397, 7.769, 10.201], [0.584, 1.526, 11.799], [6.805, 3.776, 9.489], [5.454, 7.893, 12.206], [3.89, 1.062, 5.196], [5.192, 7.603, 5.984], [6.066, 1.032, 10.723], [1.157, 4.456, 9.733], [3.173, 5.951, 9.166], [1.524, 5.926, 9.19], [2.062, 2.992, 5.549], [9.553, 6.292, 5.958], [6.739, 4.906, 8.357], [4.602, 10.347, 5.993], [10.162, 10.208, 6.426], [0.714, 2.523, 7.736], [4.682, 3.587, 5.112], [3.867, 2.398, 7.454], [8.456, 8.806, 12.825], [2.153, 1.221, 12.164], [0.279, 1.008, 5.628], [8.981, 2.397, 9.149], [8.454, 8.604, 9.273], [3.622, 2.554, 5.835], [1.072, 6.973, 10.381], [4.016, 8.916, 14.129], [6.0, 8.395, 10.742], [6.201, 0.14, 6.161], [4.479, 6.776, 8.828], [1.221, 7.221, 11.998], [0.548, 1.406, 10.191], [4.22, 1.172, 8.48], [3.161, 0.998, 9.698], [7.399, 4.626, 5.224], [4.439, 8.884, 5.286], [8.222, 4.952, 7.671], [5.248, 6.187, 5.189], [5.671, 1.308, 9.168], [1.017, 6.368, 7.665], [5.783, 4.693, 5.607], [9.318, 7.638, 8.293], [10.28, 2.906, 20.468], [8.858, 2.275, 16.878], [4.788, 1.42, 11.673], [3.381, 0.688, 11.275], [10.013, 0.475, 12.422], [8.778, 4.847, 6.124], [6.335, 9.967, 10.908], [7.301, 9.563, 6.663], [8.658, 9.953, 5.885], [8.797, 5.546, 19.198], [2.827, 7.271, 12.364], [10.303, 7.266, 7.049], [7.356, 1.876, 11.157], [10.142, 0.188, 7.98], [4.367, 7.405, 7.354], [8.032, 3.088, 10.274], [7.586, 9.566, 8.266], [0.325, 8.695, 6.395], [10.347, 1.604, 8.747], [0.586, 2.57, 6.12], [8.627, 4.192, 11.291], [6.732, 8.081, 6.261], [9.346, 9.408, 10.365], [4.735, 8.086, 9.775], [8.823, 9.412, 22.874], [5.324, 6.689, 23.073], [1.824, 8.163, 24.459], [0.324, 2.969, 12.462], [3.565, 1.768, 24.883], [0.07, 0.327, 23.353], [5.317, 4.16, 22.876], [0.07, 5.576, 23.36], [3.439, 4.492, 14.14], [5.326, 8.163, 24.463], [2.15, 2.12, 19.759], [3.602, 9.886, 17.612], [7.071, 0.325, 23.36], [7.338, 2.914, 20.562], [7.069, 1.765, 24.888], [7.528, 2.266, 17.794], [0.074, 9.458, 24.826], [1.821, 6.689, 23.071], [1.492, 10.237, 18.799], [8.821, 4.252, 20.785], [1.82, 1.439, 23.067], [1.789, 1.571, 15.433], [8.818, 2.912, 24.464], [0.211, 1.113, 19.482], [6.864, 7.288, 17.496], [8.676, 1.056, 15.74], [6.981, 1.168, 19.519], [8.816, 0.216, 19.18], [1.818, 2.911, 24.46], [7.077, 9.459, 24.836], [2.206, 7.355, 19.234], [1.266, 9.037, 15.724], [3.573, 7.019, 24.883], [4.992, 2.145, 19.77], [6.15, 9.583, 15.973], [5.47, 3.845, 20.744], [1.955, 8.632, 17.678], [0.243, 6.491, 19.259], [0.07, 1.764, 24.884], [3.571, 5.576, 23.358], [8.822, 6.69, 23.072], [5.288, 8.689, 17.691], [1.651, 3.832, 20.736], [8.82, 1.442, 23.07], [6.871, 6.555, 19.405], [0.415, 7.14, 17.351], [3.576, 9.461, 24.834], [0.075, 7.017, 24.887], [4.947, 7.419, 19.241], [8.824, 9.395, 20.798], [5.329, 9.41, 22.878], [5.321, 1.438, 23.074], [7.008, 5.343, 21.231], [8.824, 8.163, 24.46], [7.07, 5.574, 23.361], [0.131, 5.345, 21.205], [3.649, 7.41, 16.984], [3.57, 0.325, 23.357], [7.061, 4.207, 24.837], [1.827, 9.41, 22.873], [3.56, 4.81, 20.89], [5.318, 2.913, 24.462], [7.233, 0.253, 21.263], [10.426, 0.23, 21.259], [3.586, 0.627, 19.474], [8.812, 4.162, 22.879], [7.075, 7.015, 24.888], [1.818, 4.16, 22.877], [3.574, 5.847, 18.817], [0.063, 4.207, 24.833], [3.566, 4.21, 24.834], [5.496, 4.948, 19.11], [3.654, 6.292, 15.212], [2.267, 4.305, 11.471], [3.555, 4.696, 17.139], [6.485, 5.496, 14.415], [5.675, 10.315, 18.818], [8.161, 6.515, 15.896], [7.471, 4.903, 12.767], [0.578, 6.139, 13.016], [10.245, 10.321, 15.784], [2.996, 0.065, 14.808], [8.935, 3.651, 15.925], [3.514, 9.628, 11.596], [10.155, 8.099, 20.097], [5.856, 1.201, 15.94], [7.405, 8.075, 20.41], [3.824, 4.356, 12.806], [0.16, 6.868, 15.059], [7.297, 9.184, 14.391], [2.62, 3.088, 16.433], [1.65, 4.892, 19.084], [10.223, 2.061, 17.701], [9.948, 3.277, 14.228], [5.852, 3.676, 15.302], [3.577, 0.099, 21.231]]}, "structure_after_r2SCAN": {"cell_angstrom": [10.5, 10.5, 30.0], "elements": "O Si O O Si O O O Si O O O Si Si O O Si O O Si Si Si O O O O O O O Si Si O O Si O Si Si O Si O O O O O O O Si O O Si O Si O Si O Si O O O Si O O O Si O O Si Si O O O O O O Hf O O Hf O Hf O Hf O O Hf O O O O O O Hf O O Hf Hf O O Hf O Hf O O O O O O Hf Hf Hf O Hf O Hf Hf O Hf O O O O Hf O O O Hf Hf O O Hf O O O Hf O O Hf O O O Hf O O O Hg Hg O O O Hg Hg O Hg Hg O O O Hg O O Hg Hg Hg O O Hg Hg O", "tags": "111010011110011110000000011011011100110100001000111110100110100100001011222122221211212122112121111122112111112221121122112212211222121112221221111111111111111111111111", "positions_angstrom": [[0.696, 8.688, 12.151], [9.754, 9.391, 11.921], [5.906, 6.065, 9.052], [5.727, 4.44, 7.2], [3.946, 8.351, 12.55], [9.86, 3.636, 5.8], [4.069, 10.345, 7.538], [7.415, 7.751, 10.185], [0.613, 1.484, 11.776], [6.784, 3.763, 9.479], [5.47, 7.832, 12.164], [3.89, 1.062, 5.196], [5.192, 7.603, 5.984], [6.084, 1.006, 10.719], [1.216, 4.38, 9.638], [3.168, 5.964, 9.154], [1.524, 5.882, 9.157], [2.062, 2.992, 5.549], [9.553, 6.292, 5.958], [6.739, 4.906, 8.357], [4.602, 10.347, 5.993], [10.162, 10.208, 6.426], [0.714, 2.523, 7.736], [4.682, 3.587, 5.112], [3.867, 2.398, 7.454], [8.653, 8.599, 12.774], [2.166, 1.152, 12.151], [0.279, 1.008, 5.628], [8.958, 2.366, 9.09], [8.461, 8.604, 9.265], [3.622, 2.554, 5.835], [1.026, 6.883, 10.352], [3.991, 8.795, 14.085], [6.018, 8.378, 10.722], [6.201, 0.14, 6.161], [4.479, 6.776, 8.828], [1.247, 7.185, 11.935], [0.555, 1.386, 10.173], [4.22, 1.172, 8.48], [3.167, 0.992, 9.7], [7.399, 4.626, 5.224], [4.439, 8.884, 5.286], [8.222, 4.952, 7.671], [5.248, 6.187, 5.189], [5.676, 1.282, 9.165], [1.017, 6.368, 7.665], [5.783, 4.693, 5.607], [9.318, 7.638, 8.293], [10.338, 2.582, 20.255], [8.844, 2.129, 16.672], [4.806, 1.366, 11.67], [3.401, 0.638, 11.268], [10.041, 0.429, 12.401], [8.778, 4.847, 6.124], [6.383, 9.943, 10.92], [7.301, 9.563, 6.663], [8.658, 9.953, 5.885], [8.792, 5.189, 18.873], [2.852, 7.175, 12.273], [10.303, 7.266, 7.049], [7.372, 1.869, 11.129], [10.142, 0.188, 7.98], [4.367, 7.405, 7.354], [8.034, 3.068, 10.22], [7.586, 9.566, 8.266], [0.325, 8.695, 6.395], [10.347, 1.604, 8.747], [0.586, 2.57, 6.12], [8.701, 4.182, 11.17], [6.732, 8.081, 6.261], [9.379, 9.397, 10.336], [4.754, 8.099, 9.747], [8.874, 9.068, 22.567], [5.374, 6.345, 22.767], [1.875, 7.819, 24.152], [0.38, 2.959, 12.363], [3.616, 1.423, 24.576], [0.121, -0.018, 23.046], [5.368, 3.815, 22.57], [0.121, 5.231, 23.053], [3.518, 4.242, 13.868], [5.377, 7.818, 24.157], [2.183, 1.829, 19.459], [3.61, 9.529, 17.318], [7.122, -0.019, 23.054], [7.381, 2.579, 20.234], [7.12, 1.42, 24.581], [7.468, 2.025, 17.474], [0.124, 9.114, 24.52], [1.872, 6.344, 22.764], [1.519, 9.996, 18.462], [8.85, 3.893, 20.516], [1.871, 1.095, 22.76], [1.642, 1.359, 15.312], [8.868, 2.567, 24.157], [0.225, 0.828, 19.216], [7.029, 7.008, 17.264], [8.779, 1.127, 15.345], [6.999, 0.828, 19.218], [8.846, -0.07, 18.833], [1.869, 2.566, 24.154], [7.128, 9.114, 24.53], [2.176, 7.019, 18.897], [1.097, 8.792, 15.584], [3.624, 6.675, 24.576], [5.033, 1.831, 19.454], [6.262, 9.374, 15.794], [5.516, 3.496, 20.466], [1.943, 8.37, 17.433], [0.238, 6.118, 18.987], [0.121, 1.42, 24.577], [3.622, 5.231, 23.051], [8.873, 6.345, 22.766], [5.305, 8.373, 17.387], [1.7, 3.504, 20.458], [8.871, 1.098, 22.764], [6.873, 6.269, 19.257], [0.356, 6.583, 16.931], [3.626, 9.117, 24.528], [0.126, 6.672, 24.581], [4.992, 7.124, 18.936], [8.873, 9.084, 20.491], [5.38, 9.065, 22.571], [5.372, 1.094, 22.767], [7.06, 4.992, 20.926], [8.875, 7.818, 24.154], [7.122, 5.23, 23.055], [0.151, 5.075, 20.845], [3.658, 7.115, 16.681], [3.622, -0.019, 23.05], [7.112, 3.863, 24.531], [1.878, 9.066, 22.567], [3.601, 4.499, 20.57], [5.368, 2.569, 24.156], [7.298, -0.088, 20.916], [10.474, -0.13, 20.918], [3.616, 0.335, 19.171], [8.863, 3.817, 22.573], [7.126, 6.671, 24.582], [1.869, 3.816, 22.57], [3.607, 5.505, 18.6], [0.114, 3.863, 24.527], [3.617, 3.866, 24.528], [5.539, 4.648, 18.851], [3.669, 5.958, 14.999], [2.547, 4.128, 11.177], [3.651, 4.359, 16.924], [6.564, 5.342, 14.323], [5.695, 9.97, 18.509], [8.052, 5.503, 16.337], [7.551, 4.816, 12.681], [0.508, 6.14, 12.937], [10.199, 10.209, 15.535], [2.911, -0.106, 14.74], [8.974, 3.626, 15.829], [3.54, 9.572, 11.562], [10.117, 7.866, 19.43], [5.863, 0.978, 15.624], [7.462, 7.706, 20.304], [4.02, 4.244, 12.525], [0.411, 6.444, 14.948], [7.423, 8.96, 14.266], [2.551, 2.839, 16.297], [1.694, 4.548, 18.774], [10.196, 1.926, 17.487], [10.002, 3.202, 14.114], [5.73, 3.435, 14.944], [3.615, -0.204, 20.894]]}, "run_times": ["melt and quench of 2 cells with the learned potential PET-MAD, 64 runs (168 atoms): 2,185 to 7,542 s each on 4 vCPUs (AMD EPYC, Intel Xeon).", "r²SCAN relaxation, 117 runs (168 atoms): 182 to 1,627 s each on 16 vCPUs (AMD EPYC, Intel Xeon).", "HSE06 single point, 3 runs (168 atoms): 560 to 1,955 s each on 16 vCPUs (AMD EPYC, Intel Xeon)."]}